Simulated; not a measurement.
{"formula": "Rb2Mg3GeAs4", "space_group": "C222", "property": "spin–orbit splittings at the band edges", "method": {"name": "r²SCAN with spin–orbit coupling", "program": "dft", "known_error": "In our tests on 11 semiconductors with no atom heavier than tellurium, r²SCAN's split-off energies were typically 5% under the measured ones (in Carrier and Wei, arXiv:cond-mat/0403409), while its gaps are usually too narrow, and its spin splittings have had only one test against measurement (Sakano et al., arXiv:1205.3005)."}, "notes": ["The bands, and so the gap, were made self-consistent with spin–orbit coupling, with no atom moved.", "Coordinates of k are in the reciprocal axes of the conventional cell."], "caution": "The crystal's structure or ground state is in some doubt; see the notes after the results.", "values": {"r²SCAN_gap_without_the_coupling_eV": 0.9, "r²SCAN_gap_with_the_coupling_eV": 0.88, "valence_top_at": "near k = (0, 0, 0.35)", "conduction_bottom_at": "near k = (0.51, 0.01, 0.5)", "valence_spin_splitting_meV": 35, "conduction_spin_splitting_meV": 2}, "structure": {"cell": {"a": 6.097, "b": 14.47, "c": 6.094}, "sites": [["Rb", "4k", 0.25, 0.25, 0.2545], ["Mg", "2a", 0, 0, 0], ["Mg", "2b", 0, 0.5, 0], ["Mg", "2c", 0.5, 0, 0.5], ["Ge", "2d", 0, 0, 0.5], ["As", "8l", 0.2334, 0.1037, 0.7336]], "relaxed_in": "r²SCAN+rVV10", "starting_structure": "a calculated one, made by putting other elements into a structure from the Materials Project or the Crystallography Open Database and relaxing it with the learned potential PET-OMat"}, "ground_state": {"method": "r²SCAN+rVV10", "program": "dft", "energy_above_hull_meV_per_atom": 10, "magnetic_order": "none"}, "notes_on_the_results": {"notes": ["Without the coupling, neither edge is a threefold level that lies clear of the other bands, so no split-off energy is given.", "Spins at the valence edge: the band's two branches lie 35 meV apart. The edge lies 0.150 Å⁻¹ from the zone-boundary point k = (0, 0, 0.5), where time reversal makes them meet, and 54 meV higher than the band there. That is more than the splitting, so the edge has been moved by something else, and no linear coefficient describes it. Close to that point the band's branches part by 2αk, with α of 0.26 eV Å along [0 0 1] and next to nothing across it, which doesn't count as the edge's.", "Spins at the conduction edge: the band's two branches lie 1.7 meV apart. The edge is a valley away from the k-points at which time reversal makes them meet, so it has no linear coefficient. Of such points the band comes nearest to the edge at Γ, 34 meV higher, near which its branches part by 2αk, with α of 0.09 eV Å across [0 1 0] and next to nothing along it.", "The remaining notes are on the crystal's structure and ground state.", "At its size, the gap in r²SCAN+rVV10 is typically 20 to 40% too narrow, by our tests, and can be under half the real one."]}, "run_times": {"this_property": ["r²SCAN single point, 2 runs (10 atoms): 14 s (36 k-points) and 37 s (144 k-points) on 4 vCPUs (Intel Xeon).", "r²SCAN single point with band energies (10 atoms, 96 k-points, bands at 98 k-points): 18 s on 16 vCPUs (Intel Xeon).", "r²SCAN single point with band energies, 2 runs (10 atoms, 96 k-points): 26 s (bands at 7 k-points) and 31 s (bands at 34 k-points) on 4 vCPUs (Intel Xeon).", "r²SCAN+SOC single point with band energies (10 atoms, 75 k-points, with a search for the band edges over many further k-points): 46 s on 16 vCPUs (Intel Xeon).", "Together these used 24 vCPU-minutes."]}}